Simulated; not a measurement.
{"formula": "Sr2InOsO6", "space_group": "P2_1/c", "property": "refractive index and optical absorption", "method": {"name": "r²SCAN by independent particles, moved to HSE06's gap, without excitons, local fields, phonons or spin–orbit coupling", "program": "dft", "known_error": "We have no test on magnets, and in our tests on 54 other crystals with direct gaps over 1.2 eV, it missed the refractive index measured below the gap by 3% on average."}, "notes": ["In a magnet one shift for all transitions is crude, and those within an ion's own shell, which colour many such crystals, are missing. If p, d or f levels of Os form a band edge, spin–orbit coupling mixes them, which can brighten a weak or forbidden transition, though not one that parity forbids.", "Spin–orbit coupling, which is left out, may change the gap and this spectrum.", "The onsets share the error of HSE06's gap. In our one test on a magnet of a 4d or 5d metal HSE06's gap was about 2 eV wider than the measured one, and in 44 magnetic insulators of 3d metals it missed by 0.7 eV on average.", "The remaining notes are on the crystal's structure and ground state.", "With spin–orbit coupling a gap in r²SCAN is usually too narrow, so it needn't be nearer the real one than the gap without.", "The magnetic orders were compared without spin–orbit coupling, which is strong on Os, and can change which is lowest.", "r²SCAN can choose the wrong magnetic order, or give one to a crystal that really has none."], "caution": "The crystal's structure or ground state is in some doubt; see the notes after the results.", "structure": {"cell": {"a": 5.701, "b": 5.718, "c": 9.858, "beta": 125.16}, "sites": [["Sr", "4e", 0.2566, 0.0318, 0.7502], ["In", "2a", 0, 0, 0], ["Os", "2d", 0.5, 0, 0.5], ["O", "4e", 0.1914, 0.0145, 0.2614], ["O", "4e", 0.263, 0.7049, 0.0361], ["O", "4e", 0.3348, 0.226, 0.0376]], "relaxed_in": "r²SCAN", "starting_structure": "a calculated one from the Materials Project"}, "values": {"refractive_index_at_long_wavelengths": 2.15, "electronic_permittivity": 4.62, "refractive_index_at_589_nm": 2.25, "refractive_index_at_589_nm_by_polarisation": {"nearly perpendicular to the ab plane": 2.23, "at 32° from a": 2.24, "at 32° from b": 2.28}, "birefringence_at_long_wavelengths": 0.024, "birefringence_at_589_nm": 0.048, "abbe_number": null, "onset_of_direct_absorption_at_1_per_μm_eV": 2.79, "onset_above_band_gap_eV": 0.29, "onset_of_direct_absorption_at_10_per_μm_eV": 2.98, "direct_absorption_at_589_nm_per_μm": 0, "efficiency_of_an_ideal_solar_cell_0.5_μm_thick_by_direct_absorption_percent": 6.4}, "ground_state": {"method": "r²SCAN", "program": "dft", "energy_above_hull_meV_per_atom": 0, "magnetic_order": "antiferromagnetic"}, "notes_on_the_results": {"notes": ["Every transition is moved up by 1.21 eV, which makes the least direct gap 2.55 eV, as in HSE06. The band gap in HSE06 is 2.50 eV, and without phonons nothing is absorbed between the two.", "The transition across r²SCAN's least direct gap is forbidden or nearly so: its Kane energy 2|p|²/m is under 0.01 eV. The first transition at that point whose mean Kane energy is 1 eV or more lies 2.19 eV higher.", "The polarisations' onsets lie close together: their spread, from where one reaches 1 per μm to where all do, is 0.08 eV.", "Up to 10 eV, the mean ε₂, smoothed, has peaks of 2.3 at 3.1 eV, 5.8 at 5.1 eV, 3.5 at 7.1 eV and 4.4 at 8.1 eV.", "The mean index rises by 0.1234 from 656 to 486 nm, for an Abbe number of 10.2, which doesn't count, since the crystal absorbs at or near those wavelengths.", "Sunlight (AM1.5G) offers 6.1 mA/cm² above the band gap of 2.50 eV, of which a film 500 nm thick on a mirror, with no reflection at its front, absorbs 3.2. With only the radiative loss of a perfect absorber with that gap, a film's efficiency would be 6.4%.", "The remaining notes are on the crystal's structure and ground state.", "Learned potentials relaxed some other structures of this formula and put them higher, and DFT didn't calculate them, so one may still be lower.", "The ground state's band edges weren't searched for again with spin–orbit coupling, so its gap with that may be too wide.", "Without a U, the gap in r²SCAN of a compound with moments on an open d shell can be several times too narrow."]}, "run_times": {"this_property": ["HSE06 single point with band energies (40 atoms, 16 k-points, bands at 1 k-point, spin-polarised): 80 s on 32 vCPUs (AMD EPYC).", "r²SCAN single point with independent-particle optics, 2 runs (40 atoms, 96 k-points, spin-polarised): 2.9 min (1 k-point for the optics, 111 empty bands) and 1.9 h (175 empty bands) on 16 vCPUs (AMD EPYC).", "Together these used 32 vCPU-hours."]}}